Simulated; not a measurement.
{"formula": "Dy4GaSbS9", "space_group": "Aea2", "property": "relaxed structure and ground state", "method": {"name": "vdW-DF2", "program": "VASP 6.6.1", "in_general": "The crystal is relaxed with density functional theory in VASP, a plane-wave PAW code, using vdW-DF2, a nonlocal van der Waals functional, with spin. DFT starts from a learned potential's guess (PET-MAD or PET-OMat) where that lies near the starting structure, and from the starting structure too where the guess goes far. A few collinear magnetic orders are tried wherever a moment survives, and the relaxation keeps the starting symmetry unless such an order lowers it. All this is at 0 K, for perfectly ordered crystals, without zero-point energy, spin–orbit coupling or a Hubbard U. VASP gives the energies, forces and stresses, and our own optimiser moves the atoms and the cell, with the stress corrected for the finite cutoff.", "caveats": ["Holding 4f in the core can leave false steps in formation energy against La and Lu, which keep it in the valence. We haven't measured them in vdW-DF2. A frozen 4f shell overstates the lanthanides' contraction. In our r²SCAN tests against measured cells, insulators' volumes were typically 2% too large with Pr or Nd and 1 to 2% too small with Dy to Tm, against 0.5% too large with Y, La or Lu.", "Our PAW files hold the 4f electrons of Dy in the core, as those of a trivalent ion, so its 4f moments and levels are left out unless a method treats that shell by name."]}, "notes": ["Dy is calculated as trivalent, with its 4f electrons held in the core, so their moment and levels are left out.", "Holding 4f in the core can leave false steps in formation energy against La and Lu, which keep it in the valence. We haven't measured them in vdW-DF2. A frozen 4f shell overstates the lanthanides' contraction. In our r²SCAN tests against measured cells, insulators' volumes were typically 2% too large with Pr or Nd and 1 to 2% too small with Dy to Tm, against 0.5% too large with Y, La or Lu."], "values": {"volume_Å3_per_atom": 23.97, "density_g_per_cm3": 5.22, "formation_energy_eV_per_atom": -1.674, "band_gap_eV": 2.13, "least_direct_gap_eV": 2.13, "magnetic_order_without_4f_moments": "none"}, "structure": {"cell": {"a": 13.876, "b": 14.284, "c": 14.514}, "sites": [["Dy", "8b", 0.097, 0.1689, 0], ["Dy", "8b", 0.1038, 0.1091, 0.4567], ["Dy", "8b", 0.1932, 0.1627, 0.7207], ["Dy", "8b", 0.1929, 0.3885, 0.492], ["Ga", "8b", 0.0872, 0.3929, 0.2263], ["Sb", "8b", 0.1152, 0.421, 0.7635], ["S", "4a", 0, 0, 0.0064], ["S", "4a", 0, 0, 0.6315], ["S", "8b", 0.0212, 0.1916, 0.8165], ["S", "8b", 0.0716, 0.2562, 0.5731], ["S", "8b", 0.0844, 0.0949, 0.2605], ["S", "8b", 0.0991, 0.4102, 0.9366], ["S", "8b", 0.1871, 0.2981, 0.1321], ["S", "8b", 0.1947, 0.483, 0.3159], ["S", "8b", 0.2444, 0.2293, 0.3896], ["S", "8b", 0.245, 0.0569, 0.0705]], "relaxed_in": "vdW-DF2", "starting_structure": "a measured one from the Crystallography Open Database", "before_relaxation": {"space_group": "Aea2", "cell": {"a": 13.476, "b": 13.81, "c": 14.011}, "sites": [["Dy", "8b", 0.1007, 0.1714, 0], ["Dy", "8b", 0.1037, 0.1111, 0.448], ["Dy", "8b", 0.183, 0.1655, 0.717], ["Dy", "8b", 0.1869, 0.3905, 0.4901], ["Ga", "8b", 0.0917, 0.3945, 0.2268], ["Sb", "8b", 0.113, 0.4199, 0.7597], ["S", "4a", 0, 0, 0.0085], ["S", "4a", 0, 0, 0.6344], ["S", "8b", 0.0104, 0.1956, 0.8212], ["S", "8b", 0.0681, 0.2534, 0.5738], ["S", "8b", 0.0818, 0.0944, 0.2499], ["S", "8b", 0.0991, 0.4103, 0.9335], ["S", "8b", 0.1902, 0.301, 0.1311], ["S", "8b", 0.1966, 0.4888, 0.3156], ["S", "8b", 0.2453, 0.2338, 0.3845], ["S", "8b", 0.2485, 0.0574, 0.0693]]}}, "measured": ["Measured at an unlisted temperature: a = 13.476 Å, b = 13.810 Å and c = 14.011 Å (Chen et al., Journal of the American Chemical Society, 2011; COD 4105843). The relaxed volume is 10.3% larger. In the measured cell, the relaxed fractional coordinates put every atom within 0.19 Å of its measured place."], "notes_on_the_results": {"notes": ["Relaxed Dy₄GaSbS₉: space group Aea2, 60 atoms in the primitive cell, 23.97 Å³ per atom, 5.22 g/cm³", "Neighbours: Dy1 has 7 S (6 at 2.76 to 2.94 and 1 at 3.57 Å) [2 more S at 3.93 to 4.00 Å]. Dy2 has 7 S (6 at 2.73 to 2.87 and 1 at 3.31 Å) [2 more S at 3.90 to 3.91 Å]. Dy3 has 8 S (7 at 2.77 to 3.28 and 1 at 3.78 Å). Dy4 has 7 S at 2.76 to 3.12 Å. Ga has 4 S at 2.33 to 2.39 Å [GaS₄ tetrahedron, angles 105 to 114°]. Sb has 4 S at 2.52 to 2.88 Å [SbS₄, all to one side, with angles of 81 to 160°]. S1 has 4 Dy (2 at 2.76 and 2 at 3.12 Å, the nearest two 176° apart). S2 has 2 Ga at 2.39 Å (110° apart) and 4 Dy (2 at 3.31 and 2 at 3.78 Å). S3 has 1 Ga at 2.33 Å and 2 Dy at 2.79 and 2.88 Å. S4 has 4 Dy at 2.73 to 3.04 Å. S5 has 2 Sb at 2.52 and 2.78 Å and 2 Dy at 2.87 and 3.28 Å. S6 has 1 Sb at 2.53 Å and 4 Dy (3 at 2.84 to 3.01 and 1 at 3.57 Å). S7 has 1 Ga at 2.37 Å and 3 Dy (1 at 2.86, 1 at 2.93 and 1 at 2.94 Å). S8 has 1 Ga at 2.36 Å, 1 Sb at 2.88 Å and 2 Dy at 2.89 and 2.91 Å. S9 and S10 have 4 Dy at 2.76 to 2.86 Å. The shortest Dy–Sb distance is 3.89 Å, Ga–Ga 3.90 Å, Sb–Sb 3.91 Å and Dy–Ga 3.97 Å.", "Formation energy: −1.674 eV per atom, from hcp Dy (space group P6_3/mmc), α-Ga (space group Cmce), rhombohedral Sb (space group R-3m) and orthorhombic S₈ (space group Fddd).", "Magnetism: no moments survive from a start with parallel spins. Dy's 4f moment is left out, since its 4f electrons are held in the core.", "Band gap (vdW-DF2): 2.13 eV, direct, at the zone-boundary point k = (0, 0, 1). Here k is in the reciprocal axes of the conventional cell."]}, "run_times": {"this_calculation": ["The learned potential PET-OMat, first guess at the structure, which DFT may not use (60 atoms): 9 s on 4 vCPUs (Intel Xeon).", "VASP, vdW-DF2 single point, 2 runs (60 atoms): 7.8 min (4 k-points, spin-polarised, light settings) and 20 min (16 k-points) on 32 vCPUs (Intel Xeon).", "The learned potential PET-OMat, finite-difference Hessian to precondition DFT's relaxation (60 atoms): 15 s on 4 vCPUs (Intel Xeon).", "VASP, vdW-DF2 relaxation (60 atoms, 4 k-points, 5 steps): 24 min on 32 vCPUs (AMD EPYC).", "VASP, vdW-DF2 single point with band energies (60 atoms, 8 k-points, bands at 39 k-points): 46 min on 32 vCPUs (AMD EPYC).", "Together these used 52 vCPU-hours."]}}